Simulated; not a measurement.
{"formula": "CrTaSe5", "space_group": "P2_1/m", "property": "electric field gradients and quadrupole couplings", "method": {"name": "r²SCAN+rVV10", "program": "dft", "known_error": "In our tests on 74 crystals, none a known magnet or with a U, 83 quadrupole couplings lay typically 10% from the measured ones, but small ones can be far off, and in four salts with nearly degenerate d orbitals Fe's Mössbauer splittings were mostly 1.6 to 3 times too large."}, "notes": ["The gradients are for atoms at rest. Vzz is the tensor's principal value of largest size. A coupling is the size of eQVzz/h, for the isotope's tabulated quadrupole moment Q (Stone, IAEA, INDC(NDS)-0833, 2021). A site's number counts its element's sites in the structure's order.", "Spin–orbit coupling is left out, which can move the gradients at and beside Ta. In our tests it moved some heavy elements' by next to nothing, and Bi's in Bi₂Se₃ by over half.", "The gradients are those of the magnetic state, whose order, uneven filling of the orbitals or slight distortion can give a site a gradient or an asymmetry that the structure's symmetry forbids. Where it makes a site's atoms differ, the largest is given. An NQR line leaves out the hyperfine field of that order, which would split it.", "The remaining notes are on the crystal's structure and ground state.", "Without a U, r²SCAN+rVV10 can turn an insulating sulfide or selenide with moments into a metal, as r²SCAN did GaV₄S₈ in our tests, though most such metals had no gap in HSE06 either.", "r²SCAN+rVV10 can give a metal moments that are too large, or that the real one lacks, and can choose the wrong order."], "caution": "Some of these results are doubtful; see the notes after them.", "structure": {"cell": {"a": 9.144, "b": 3.545, "c": 10.444, "beta": 116.87}, "sites": [["Cr", "2e", 0.0747, 0.25, 0.3951], ["Ta", "2e", 0.7639, 0.25, 0.8618], ["Se", "2e", 0.0212, 0.25, 0.1346], ["Se", "2e", 0.1384, 0.25, 0.652], ["Se", "2e", 0.3317, 0.25, 0.0012], ["Se", "2e", 0.4744, 0.25, 0.2584], ["Se", "2e", 0.7193, 0.25, 0.5861]], "relaxed_in": "r²SCAN+rVV10", "starting_structure": "a calculated one, made by putting other elements into a structure from the Materials Project or the Crystallography Open Database and relaxing it with the learned potential PET-OMat"}, "values": {"sites": {"Cr": {"Vzz_1e21_V_per_m2": 2.06, "asymmetry": 0.04, "Vzz_axis": "at 15° to its shortest bond (to Se)", "isotope": "53Cr", "quadrupole_coupling_size_MHz": 7.46, "highest_NQR_line_MHz": 3.73}, "Ta": {"Vzz_1e21_V_per_m2": 4.87, "asymmetry": 0.2, "isotope": "181Ta", "quadrupole_coupling_size_MHz": 373, "highest_NQR_line_MHz": 79.6}, "Se1": {"Vzz_1e21_V_per_m2": -6.59, "asymmetry": 0.95}, "Se2": {"Vzz_1e21_V_per_m2": -3.86, "asymmetry": 0.34}, "Se3": {"Vzz_1e21_V_per_m2": 35.2, "asymmetry": 0.12}, "Se4": {"Vzz_1e21_V_per_m2": 39.3, "asymmetry": 0.06}, "Se5": {"Vzz_1e21_V_per_m2": 11.3, "asymmetry": 0.35}}}, "ground_state": {"method": "r²SCAN+rVV10", "program": "dft", "energy_above_hull_meV_per_atom": 0, "magnetic_order": "ferromagnetic", "kind_of_order_is_decided_in_this_method": false}, "notes_on_the_results": {"notes": ["By Löwdin's projections, Cr's d orbitals hold 4.77 electrons, and dxy + dx²−y² − (dxz + dyz)/2 − dz² is +0.06, with z along the axis of Vzz. These counts move charge from anions to cations, so they compare only between sites with like neighbours, and to about 0.03 electron. A positive imbalance makes Vzz more positive, but uneven p orbitals, which aren't counted, often outweigh it.", "At Ta, Se1, Se2, Se3, Se4 and Se5, a coarser mesh of k-points may change the gradient by up to a quarter, or by 0.04 × 10²¹ V/m² where it is small.", "Where the asymmetry is near 1, Vzz's sign and axis say little.", "The remaining notes are on the crystal's structure and ground state.", "The magnetic order is undecided, since the lowest states are too close to rank with confidence."]}, "run_times": {"this_property": ["r²SCAN+rVV10 single point with electric field gradients, 2 runs (14 atoms, spin-polarised): 48 s (280 k-points) and 2.0 min (600 k-points) on 16 vCPUs (AMD EPYC).", "r²SCAN+rVV10 single point (14 atoms, 384 k-points, spin-polarised): 1.9 min on 16 vCPUs (AMD EPYC).", "Together these used 75 vCPU-minutes."]}}